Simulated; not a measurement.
{"formula": "CsPaS3", "space_group": "Pm-3m", "property": "electric field gradients and quadrupole couplings", "method": {"name": "r²SCAN+rVV10", "program": "dft", "known_error": "In our tests on 74 crystals, 83 quadrupole couplings of various elements lay typically 10% from the measured ones, and within 25% four times in five, though small ones can be far off."}, "notes": ["The gradients are for atoms at rest. Vzz is the tensor's principal value of largest size. A coupling is the size of eQVzz/h, for the isotope's tabulated quadrupole moment Q (Stone, IAEA, INDC(NDS)-0833, 2021).", "Spin–orbit coupling is left out, which can move the gradients at and beside Pa. In our tests it moved some heavy elements' by next to nothing, and Bi's in Bi₂Se₃ by over half.", "The remaining notes are on the crystal's structure and ground state.", "Few compounds of Pa have been made, so a missing competing phase is likelier than usual.", "The gap in r²SCAN+rVV10 is typically 20 to 30% too narrow, by our tests.", "With spin–orbit coupling a gap in r²SCAN+rVV10 is usually too narrow, so it needn't be nearer the real one than the gap without."], "values": {"sites": {"Cs": {"Vzz_1e21_V_per_m2": 0.0}, "Pa": {"Vzz_1e21_V_per_m2": 0.0}, "S": {"Vzz_1e21_V_per_m2": -0.26, "asymmetry": 0.0, "Vzz_axis": "along ⟨100⟩ (towards a neighbouring Pa)", "isotope": "33S", "quadrupole_coupling_size_MHz": 0.434, "highest_NQR_line_MHz": 0.217}}}, "structure": {"cell": {"a": 5.267}, "sites": [["Cs", "1a", 0, 0, 0], ["Pa", "1b", 0.5, 0.5, 0.5], ["S", "3c", 0, 0.5, 0.5]], "relaxed_in": "r²SCAN+rVV10", "starting_structure": "a calculated one from the Alexandria database"}, "ground_state": {"method": "r²SCAN+rVV10", "program": "dft", "energy_above_hull_meV_per_atom": 0, "magnetic_order": "none"}, "notes_on_the_results": {"notes": ["Among the atoms of S, Vzz lies along 3 different directions.", "By Löwdin's projections, S's p orbital along the axis of Vzz holds 1.43 electrons, and the two across it 1.52 each on average. These counts move charge from anions to cations, so they compare only between sites with like neighbours, and to about 0.03 electron. In our tests an imbalance of under 0.2 electron followed the gradient poorly."]}, "run_times": {"this_property": ["r²SCAN+rVV10 single point with electric field gradients (5 atoms, 256 k-points): 10 s on 4 vCPUs (AMD EPYC).", "r²SCAN+rVV10 single point (5 atoms, 256 k-points): 7 s on 4 vCPUs (AMD EPYC).", "Together these used 68 vCPU-seconds."]}}